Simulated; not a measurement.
{"formula": "CaCrCuAs2", "space_group": "I-4m2", "property": "magnetic moments under pressure", "method": {"name": "r²SCAN, from cells of slightly less and more volume with the shape and atoms relaxed, at 0 K", "program": "dft", "known_error": "In our tests of r²SCAN on three strongly magnetic metals, the net moment's fall with pressure was within 12% of the measured one in two of them, but three times too small in YFe₂, and in 29 crystals whose d ln m/d ln V was 1 or more, another meta-GGA found no magnetic order in half, and typically differed by a factor of two in the rest."}, "notes": ["The remaining notes are on the crystal's structure and ground state.", "r²SCAN puts the magnetic metals Cr, Fe and Co too low in energy beside many of their compounds, so one that has been made can seem unstable, most of all where that element is among its competing phases.", "r²SCAN can give a metal moments that are too large, or that the real one lacks, and can choose the wrong order."], "caution": "The crystal's structure or ground state is in some doubt; see the notes after the results.", "structure": {"cell": {"a": 3.986, "c": 12.037}, "sites": [["Ca", "2a", 0, 0, 0], ["Cr", "2c", 0, 0.5, 0.25], ["Cu", "2d", 0, 0.5, 0.75], ["As", "4e", 0, 0, 0.3694]], "relaxed_in": "r²SCAN", "starting_structure": "a guess, made by putting other elements into a known structure and scaling its cell"}, "values": {"log_moment_slope_with_log_volume": 0.44, "hydrostatic_bulk_modulus_GPa": 61.2}, "ground_state": {"method": "r²SCAN", "program": "dft", "energy_above_hull_meV_per_atom": 124, "magnetic_order": "ferromagnetic", "kind_of_order_is_decided_in_this_method": false}, "notes_on_the_results": {"notes": ["With 2% less and more volume (steps of 0.02 in ln V), and the shape and atoms relaxed, in the same magnetic order, the pressure changes by +1.26 and −1.18 GPa, which is a bulk modulus of 61.2 GPa. Each 1% of volume changes a by 0.22% and c by 0.57%.", "The integral of the spin density's size, which is 0.80 μB per atom, changes by −0.88% when squeezed and by +0.89% when stretched, so d ln m/d ln V is 0.44. The net moment changes by +0.003 and −0.001 μB per formula unit.", "The remaining notes are on the crystal's structure and ground state.", "The magnetic order is undecided, since the lowest states are too close to rank with confidence."]}, "run_times": {"this_property": ["r²SCAN relaxation in a fixed cell, 7 runs (5 atoms, 972 k-points, spin-polarised): from 7 s (2 steps) to 29 s (3 steps) on 16 vCPUs, summing to 1.8 min."]}}